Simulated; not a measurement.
{"formula": "Zn12InGa7", "space_group": "R-3m", "property": "orbital make-up of the electronic states", "method": {"name": "r²SCAN, with Löwdin's projections of the states", "program": "our DFT code", "known_error": "In our tests on 61 crystals, our DFT code and VASP agreed within 0.05 eV on a centre and 1 point on a share nine times in ten, but another choice of orbitals often changes a share by 10 to 60% of itself, and typically moves a centre by 0.1 eV, or by 0.3 for an early metal's d and 0.7 for a metal's p."}, "notes": ["Our DFT code projects the states on free atoms' orbitals, made orthogonal by Löwdin's method, and our own script averages over energy, so counts and shares are approximate.", "A shell's centre is the mean energy of the middle 80% of its filled states, over all its element's atoms, and its marks are the means around their 10% and 90% points. Its count includes its share of the bonds, so a formally empty shell has one too.", "In our tests against measurement (in arXiv:1505.05245 and arXiv:2007.11150), r²SCAN put the d states of Zn and Cd 1.6 to 3.2 eV too high.", "Energies are from the Fermi level, and states are counted down to −17 eV. A shell may have gaps between its marks, so its centre is a mean and needn't be a level. Weight in a distant band can pull a mark far out, and the centre too.", "Densities of states are of both spins, and are converged to about 5%, except beside narrow peaks and in dips. Those at the Fermi level are averaged over about 0.1 eV, so beside a steep edge they take in its tail.", "These states are calculated without spin–orbit coupling, which would split In 5p."], "caution": "Some of these results are doubtful; see the notes after them.", "values": {"filled_shells": {"Zn 3d": {"electrons_per_atom": 10.0, "centre_eV": -7.87, "lower_mark_eV": -8.3, "upper_mark_eV": -7.4}, "In 5s": {"electrons_per_atom": 1.5, "centre_eV": -4.1, "lower_mark_eV": -8.6, "upper_mark_eV": -0.7}, "In 5p": {"electrons_per_atom": 1.9, "centre_eV": -4.19, "lower_mark_eV": -9.2, "upper_mark_eV": -0.7}, "Ga 4s": {"electrons_per_atom": 1.5, "centre_eV": -6.05, "lower_mark_eV": -9.9, "upper_mark_eV": -1.4}, "Ga 4p": {"electrons_per_atom": 2.7, "centre_eV": -3.95, "lower_mark_eV": -8.5, "upper_mark_eV": -0.7}}, "states_at_the_fermi_level_per_eV_per_atom": 0.31, "mean_states_per_eV_per_atom_in_ranges_from_the_fermi_level": {"−1.5 to 0 eV": 0.31, "−0.3 to 0 eV": 0.29, "0 to 0.3 eV": 0.32, "0 to 1.5 eV": 0.34}, "shares_at_the_fermi_level_percent": {"Ga 4p": 38, "Ga 4s": 12, "In 5p": 5, "In 5s": 3, "Zn 3d": 2, "the rest": 41}, "states_at_the_fermi_level_per_eV_per_atom_of_its_element": {"Zn 3d": 0.009, "In 5s": 0.17, "In 5p": 0.29, "Ga 4s": 0.1, "Ga 4p": 0.34}}, "structure": {"cell": {"a": 13.71, "c": 6.283}, "sites": [["Zn", "18f", 0.2628, 0, 0], ["Zn", "18h", 0.1131, 0.8869, 0.2827], ["In", "3a", 0, 0, 0], ["Ga", "3b", 0, 0, 0.5], ["Ga", "18h", 0.1137, 0.8863, 0.6912]], "relaxed_in": "r²SCAN", "starting_structure": "a calculated one from the Alexandria database"}, "ground_state": {"method": "r²SCAN", "program": "our DFT code", "energy_above_hull_meV_per_atom": 139, "magnetic_order": "none"}, "notes_on_the_results": {"notes": ["Within 1.5 eV of the Fermi level the density of states, per eV and atom and averaged over about 0.1 eV, is highest (0.39) at +1.30 eV. Within 1.5 eV of the Fermi level it is lowest (0.27) at −0.50 eV.", "The rest of the states lies in shells that aren't named, such as most elements' outer s, or in no orbital, as between the atoms. At the Fermi level it is so large that the named shells are a poor description. Most metals' empty p shells aren't projected on, so their neighbours' counts and shares take in part of that weight."]}, "run_times": {"this_property": ["Our DFT code, r²SCAN single point with density of states (20 atoms, 7×7×7 k-mesh, 12×12×12 k-mesh for the density of states): 89 s on 16 vCPUs (Intel Xeon)."]}}